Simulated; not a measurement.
{"formula": "NH4V(NH3)O(PO4)", "space_group": "P2_1", "property": "a calculation that gave no result", "of": {"calculation": "magnetocrystalline anisotropy", "settings": {"functional": "r2SCAN", "self-consistent": false}}, "method": {"name": "magnetocrystalline anisotropy, for the crystal as relaxed in r²SCAN+U+rVV10 (U = 1 eV on V)", "program": "dft"}, "notes": ["The remaining notes are on the crystal's structure and ground state.", "r²SCAN+U+rVV10 can choose the wrong magnetic order, or give one to a crystal that really has none.", "A U can give moments to a compound with one d electron that really has none, as it does the metal SrVO₃, and VO₂, whose ions really pair."], "caution": "The crystal's structure or ground state is in some doubt; see the notes after the results.", "structure": {"cell": {"a": 6.727, "b": 4.869, "c": 8.317, "beta": 90.19}, "sites": [["V", "2a", 0.1472, 0, 0.3364], ["P", "2a", 0.1293, 0.0453, 0.7242], ["O", "2a", 0.0323, 0.7182, 0.1894], ["O", "2a", 0.0782, 0.7394, 0.7258], ["O", "2a", 0.1214, 0.1679, 0.5499], ["O", "2a", 0.3282, 0.1426, 0.245], ["O", "2a", 0.3334, 0.0849, 0.7991], ["N", "2a", 0.3333, 0.5652, 0.9837], ["N", "2a", 0.3351, 0.6898, 0.4396], ["H", "2a", 0.2052, 0.5927, 0.0502], ["H", "2a", 0.2608, 0.5191, 0.4774], ["H", "2a", 0.3479, 0.7272, 0.9057], ["H", "2a", 0.3243, 0.3865, 0.9163], ["H", "2a", 0.437, 0.6328, 0.3546], ["H", "2a", 0.4134, 0.7566, 0.5371], ["H", "2a", 0.4522, 0.5568, 0.0611]], "relaxed_in": "r²SCAN+U+rVV10 (U = 1 eV on V)", "starting_structure": "a measured one from the Crystallography Open Database"}, "ground_state": {"method": "r²SCAN+U+rVV10", "program": "dft", "energy_above_hull_meV_per_atom": 0, "magnetic_order": "ferromagnetic", "kind_of_order_is_decided_in_this_method": false}, "notes_on_the_results": {"notes": ["The anisotropy is not settled, since second variation couldn't be solved, and self-consistent runs alone aren't made for an order of so low a symmetry. The finest k-mesh has 48 points, with a smearing of 0.05 eV.", "The remaining notes are on the crystal's structure and ground state.", "The magnetic order is undecided, since the lowest states are too close to rank with confidence."]}, "run_times": {"this_calculation": ["r²SCAN single point with force-theorem magnetic anisotropy, stopped by an error (32 atoms, 48 k-points, spin-polarised): 48 s on 16 vCPUs (AMD EPYC).", "r²SCAN single point (32 atoms, 48 k-points, spin-polarised): 22 s on 16 vCPUs (AMD EPYC).", "pymatgen, Ewald sums of magnetic dipoles: 2 s on 4 vCPUs (AMD EPYC).", "Together these used 19 vCPU-minutes."]}}